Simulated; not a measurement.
{"formula": "AlC4N2H4Br3", "space_group": "C2/c", "property": "spin–orbit splittings at the band edges", "method": {"name": "r²SCAN with spin–orbit coupling", "program": "dft", "known_error": "In our tests on 11 semiconductors with no atom heavier than tellurium, r²SCAN's split-off energies were typically 5% under the measured ones (in Carrier and Wei, arXiv:cond-mat/0403409), while its gaps are usually too narrow, and its spin splittings have had only one test against measurement (Sakano et al., arXiv:1205.3005)."}, "notes": ["The bands, and so the gap, were made self-consistent with spin–orbit coupling, with no atom moved.", "The crystal has an inversion, which with time reversal keeps every level twofold, so no band's spins are split.", "Coordinates of k are in the reciprocal axes of the conventional cell.", "The remaining notes are on the crystal's structure and ground state.", "The gap in r²SCAN+rVV10 is typically 20 to 30% too narrow, by our tests."], "values": {"r²SCAN_gap_without_the_coupling_eV": 2.72, "r²SCAN_gap_with_the_coupling_eV": 2.67, "valence_top_at": "near k = (0, 0.5, 0)", "conduction_bottom_at": "zone-boundary point k = (0.5, 0.5, −0.5)", "valence_spin_splitting_meV": 0, "valence_spin_splitting_coefficient_α_eV_Å": 0, "conduction_spin_splitting_meV": 0, "conduction_spin_splitting_coefficient_α_eV_Å": 0}, "structure": {"cell": {"a": 11.09, "b": 6.696, "c": 11.673, "beta": 103.91}, "sites": [["Al", "4e", 0, 0.2142, 0.25], ["C", "8f", 0.1691, 0.0998, 0.4857], ["C", "8f", 0.2361, 0.384, 0.4131], ["N", "8f", 0.1548, 0.2331, 0.3981], ["H", "8f", 0.1051, 0.0245, 0.9746], ["H", "8f", 0.2258, 0.4943, 0.3438], ["Br", "4e", 0, 0.8666, 0.25], ["Br", "8f", 0.1141, 0.3655, 0.1291]], "relaxed_in": "r²SCAN+rVV10", "starting_structure": "a measured one from the Crystallography Open Database"}, "ground_state": {"method": "r²SCAN+rVV10", "program": "dft", "energy_above_hull_meV_per_atom": 199, "magnetic_order": "none"}, "notes_on_the_results": {"notes": ["Without the coupling, neither edge is a threefold level that lies clear of the other bands, so no split-off energy is given."]}, "run_times": {"this_property": ["r²SCAN single point (28 atoms, 24 k-points): 9 s on 4 vCPUs (AMD EPYC).", "r²SCAN single point (28 atoms, 108 k-points): 11 s on 16 vCPUs (AMD EPYC).", "r²SCAN single point with band energies, 3 runs (28 atoms, 24 k-points): from 6 s (bands at 15 k-points) to 10 s (bands at 52 k-points) on 16 vCPUs (AMD EPYC), summing to 25 s.", "r²SCAN+SOC single point with band energies (28 atoms, 24 k-points, with a search for the band edges over many further k-points): 18 s on 16 vCPUs (AMD EPYC).", "Together these used 15 vCPU-minutes."]}}